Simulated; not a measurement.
{"formula": "SrAg2GaSn", "space_group": "I4mm", "property": "plasma frequency and Fermi velocity", "method": {"name": "r²SCAN", "program": "The DFT code and BoltzTraP2 26.3.1", "known_error": "In our tests on 28 metals, its plasma frequencies missed the measured ones by 13% in the median and were mostly too high, most of all in the magnets Fe and FeSn, at 1.7 and 2.6 times the measured."}, "notes": ["BoltzTraP2 interpolated the bands from 161 irreducible k-points. The sums over the Fermi surface are at 300 K, without spin–orbit coupling. The plasma frequency is Drude's, unscreened. All electrons are taken to have one mean free path λ, which isn't calculated. Correlations that make electrons heavier are left out."], "values": {"plasma_frequency_eV": 5.4, "rms_fermi_velocity_1e5_m_per_s": 8.05, "resistivity_times_mean_free_path_1e-16_ohm_m2": 14.7, "lowest_plasma_frequency_eV": 4.85, "highest_plasma_frequency_eV": 6.36, "resistivity_times_mean_free_path_along_best_axis_1e-16_ohm_m2": 12.1, "resistivity_times_mean_free_path_along_worst_axis_1e-16_ohm_m2": 16.4}, "structure": {"cell": {"a": 4.664, "c": 10.873}, "sites": [["Sr", "2a", 0, 0, 0], ["Ag", "4b", 0, 0.5, 0.2417], ["Ga", "2a", 0, 0, 0.6274], ["Sn", "2a", 0, 0, 0.3814]], "relaxed_in": "r²SCAN", "starting_structure": "a calculated one from the Open Quantum Materials Database"}, "ground_state": {"method": "r²SCAN", "program": "dft", "energy_above_hull_meV_per_atom": 30, "magnetic_order": "none"}, "notes_on_the_results": {"notes": ["The plasma frequency is 4.85 eV in the ab plane and 6.36 along c, with a root mean square of 5.40. On their own k-mesh, these sums have 0.41 states per eV and atom at the Fermi level.", "The resistivity times λ is 16.4 × 10⁻¹⁶ Ω m² in the ab plane and 12.1 along c, with a harmonic mean of 14.7."]}, "run_times": {"this_property": ["r²SCAN single point with band energies, 3 runs (5 atoms, 400 k-points): from 16 s (bands at 66 k-points) to 44 s (bands at 320 k-points) on 4 vCPUs (AMD EPYC), summing to 84 s.", "BoltzTraP2, band interpolation and Boltzmann transport, 2 runs (5 atoms, 4 bands): 11 s (66 irreducible k-points) and 12 s (161 irreducible k-points) on 4 vCPUs (AMD EPYC).", "Together these used 7.1 vCPU-minutes."]}}